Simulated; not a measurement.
{"formula": "Ba2Pd3SnSb4", "space_group": "P-4m2", "property": "optical response and colour of a metal", "method": {"name": "r²SCAN+rVV10", "program": "dft", "known_error": "In our tests on 21 metals, its reflectance near 633 nm missed the measured one by 4 percentage points in the median, but by 19 to 28 in copper, TiN and AuAl₂, and in an earlier test by 38 in VN."}, "notes": ["The spectrum is that of independent particles, without local fields or spin–orbit coupling. The free electrons' damping isn't calculated, but taken as 0.1 eV. The transitions between bands are smeared by 0.1 eV, and their lifetimes, which would smooth peaks and dips, are left out.", "A reflectance is a flat surface's at normal incidence, and the colour is that of its mirror reflection in daylight. They and ε are means over polarisations. The film is free-standing and has that mean ε, and the sunlight is AM1.5G. The sphere is far smaller than the wavelength, and a value for a range is a mean over photon energy.", "The lowest plasmon is taken as the first energy at which ε₁ rises through zero with an ε₂ under 2, or under 5 if that zero is sharp. The strongest peak of energy loss can lie far higher. Over 8 eV ε₁ often grazes zero, so the plasmon can be many eV wide, and another zero could have counted. Its energy hasn't been tested against measurement."], "values": {"unscreened_plasma_energy_of_free_electrons_eV": 3.12, "least_unscreened_plasma_energy_over_polarisations_eV": 1.49, "polarisation_of_plasmon_and_onset": "across c", "lowest_plasmon_eV": 11.88, "interband_onset_eV": null, "reflectance_percent": {"450 nm": 43, "550 nm": 45, "633 nm": 48, "650 nm": 48}, "permittivity_at_633_nm": {"ε1": 1.8, "ε2": 14}, "interband_ε2": {"0.5 eV": 91, "0.75 eV": 55, "1 eV": 20, "1.25 eV": 14, "1.5 eV": 13, "2 eV": 14, "3 eV": 11, "5 eV": 7.6}, "colour_CIELAB": {"L*": 74, "a*": 1, "b*": 3, "C*": 3}, "sunlight_absorbed_by_an_opaque_piece_percent": 46, "daylight_through_a_10_nm_film_percent": 33, "width_of_hyperbolic_range_eV": 0.0, "absorption_of_a_small_sphere_in_water_um2_per_um3": {"400 to 700 nm": 19, "700 to 1350 nm": 7.7}, "mean_interband_ε2_from_800_to_2500_nm": 34}, "structure": {"cell": {"a": 4.859, "c": 10.897}, "sites": [["Ba", "2g", 0, 0.5, 0.257], ["Pd", "1a", 0, 0, 0], ["Pd", "2g", 0, 0.5, 0.6121], ["Sn", "1b", 0.5, 0.5, 0], ["Sb", "1c", 0.5, 0.5, 0.5], ["Sb", "1d", 0, 0, 0.5], ["Sb", "2g", 0, 0.5, 0.8574]], "relaxed_in": "r²SCAN+rVV10", "starting_structure": "a calculated one from the Alexandria database"}, "ground_state": {"method": "r²SCAN+rVV10", "program": "dft", "energy_above_hull_meV_per_atom": 84, "magnetic_order": "none"}, "notes_on_the_results": {"notes": ["The free electrons' plasma energy is 3.12 eV (3.7 across c and 1.5 along c). The plasmon is given for light polarised across c, where the crystal conducts best. That polarisation's ε₁ first rises through zero at 2.83 eV, but with an ε₂ of 10 that is too damped to count as a plasmon. The lowest zero that is sharp, or has little loss, is the plasmon at 11.88 eV.", "For light polarised across c, the ε₂ of the transitions between bands is already over 1 at 0.3 eV, the lowest energy that is looked at, so no onset is given. A clear window, in which it stays under 1 just above the plasmon, is looked for only where the plasmon lies under 5 eV.", "At 633 nm, by axis, ε is −1.5 + 13i across c and 8.4 + 17i along c. Depending on the polarisation, it reflects 49% across c and 46% along c, a contrast of 4 points by the unrounded values.", "The absorption of a small sphere of it in water has no strong, clear peak between 0.5 and 5 eV, but rises to 64 μm² per μm³ by 5 eV. The sphere's plasmon needs ε₁ near −3.5 and a small ε₂.", "From 1.12 eV to 2.83 eV, ε₁ is negative for one polarisation and positive for another, and that is the widest of several such stretches. But to count as hyperbolic it has to be larger in size than ε₂ in both, and no such range is 0.05 eV wide. Within that stretch it comes nearest at 1.42 eV, where ε is −6.6 + 14i across c and 5.2 + 11i along c."]}, "run_times": {"this_property": ["r²SCAN+rVV10 single point with independent-particle optics (10 atoms, 256 k-points, 128-point k-mesh for the optics, 172 bands, k·p interpolation between the k-points): 2.2 min on 4 vCPUs (Intel Xeon)."]}}